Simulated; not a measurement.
{"material": "amorphous SiO₂/largely crystalline HfO₂ with an oxide layer of 75% Nb and 25% Y", "family": "dipole layers between amorphous silica and largely crystalline hafnia", "design": {"dopant": "Y", "codopant": "Nb", "share": 75}, "added_cations_1e14_per_cm2": {"Nb": 5.44, "Y": 1.81}, "method": "Learned potentials made this structure. NEP89 quenched the two films, and PET-MAD relaxed them, and then, with every mass set to 25 u, melted the middle of the stack at 5000 K, held it at 3200 K for 4.5 ps, cooled it to 1400 K in 9 ps and then to 100 K, and relaxed it. r²SCAN at 500 eV (PAW, Γ point, dipole correction) then relaxed it for up to 12 steps, towards 0.12 eV/Å. Atoms tagged 0 stayed where the potentials put them, and those tagged 2 moved as one body. The undoped stacks' and crystalline oxides' values were calculated beforehand in the DFT code, with the same PAW files. A threshold shift is the vacuum step of a blank, which is the same stack with a layer of HfO₂, less this stack's.", "check_against_measurements": "This method missed its check: for six elements, differences between mean shifts were 0.32 V off, where 0.25 was allowed and predicting no change gives 0.44. That supports a large change's direction, and not its size. The other quantities are unchecked. No measured shift was compared for Nb. Measured with Y alone, in other stacks: −0.14 V for 0.1 nm of its oxide, and −0.22 V for 0.7 nm (Zheng et al., IEEE Transactions on Electron Devices, 2022).", "limits": "There is no silicon channel, gate metal or fixed charge, and the layer was put at the interface by hand. The potentials have no explicit long-range electrostatics. PET-MAD's energies favour large dipoles more than r²SCAN's do, so it probably exaggerates differences between layers. The slab's free faces can set its gap. The melt's height is fixed by an assumed volume for each oxide, which the added thickness mostly repeats.", "note": "This is one small glass. Its step scatters from glass to glass by 0.6 to 1.2 V, depending on the layer, so only the mean of many is a prediction. A state's shares are as the DFT code divides it among the atoms, and another division would give other shares.", "zero_of_the_shifts": "The blank only adds HfO₂ to HfO₂, which should shift nothing, yet its vacuum step lies 0.26 ± 0.05 V from that of the stack with no layer, for an unknown cause. So the zero of these shifts is unsure by about that much, and those from the blank were mostly more negative than the measured ones. This layer's mean shift is negative from the blank and positive from the stack with no layer, so the calculation doesn't show which way it moves a threshold.", "threshold_shift_of_all_cells_V": {"mean": -0.268, "standard_error": 0.062, "cells": 126, "mean_from_the_stack_with_no_layer": 0.007}, "r2SCAN": {"vacuum_step_hafnia_less_silica_eV": -1.595, "slab_gap_eV": 3.093, "highest_filled_state_shares": {"O": 0.93, "Si": 0.07, "Hf": 0.0, "Nb": 0.0, "Y": 0.0}, "lowest_empty_state_shares": {"O": 0.31, "Si": 0.01, "Hf": 0.01, "Nb": 0.67, "Y": 0.0}, "threshold_shift_V": 0.007, "largest_force_left_eV_per_angstrom": 0.11, "dopants": {"Nb": {"effective_coordination_number": 4.85, "oxygen_bond_angstrom": 1.926, "share_of_its_oxygens_on_Si": 0.26, "share_of_its_oxygens_on_Hf": 0.59}, "Y": {"effective_coordination_number": 4.7, "oxygen_bond_angstrom": 2.235, "share_of_its_oxygens_on_Si": 0.3, "share_of_its_oxygens_on_Hf": 0.5}}, "Si_O_Si_bridges": 43, "oxygens_on_one_Si": 9, "O_O_bonds": 0}, "structure_from_the_learned_potentials": {"cell_angstrom": [10.5, 10.5, 30.0], "elements": "O Si O O Si O O O O O O O Si Si O O Si Si O O Si O O O O O O Si Si O Si Si O Si Si Si O Si O O O Si Si O O O O O Si Si O O Si Si O O O O O O Si O O O O Si O O O O Si O O O O Hf O O Hf O O O O O O O Hf O O O O O O Hf O O O O Hf O O O Hf Hf O O Hf Hf O O O O O O O O Hf O Hf O Hf Hf O Hf O Hf O Hf O Hf Hf O Hf O O Hf O Hf Hf O O Hf O Hf O O O O O Nb O O O Y O Nb O Nb O O O Nb Nb Nb O O O Y O O", "tags": "11101010001001110000010010011111101100010101111100010010000101001011001012222211221111222121212211221211112221111112122212222121211121212221121111111111111111111111111111", "positions_angstrom": [[5.742, 8.095, 12.274], [1.572, 7.435, 11.701], [9.906, 1.908, 11.623], [10.174, 3.996, 5.429], [4.609, 2.456, 11.1], [6.128, 1.006, 5.907], [5.389, 1.421, 10.178], [4.032, 7.667, 8.53], [0.287, 7.834, 7.745], [8.171, 8.088, 8.094], [4.199, 1.846, 12.521], [9.475, 1.37, 5.82], [5.433, 10.312, 6.801], [2.564, 3.222, 8.969], [9.772, 8.49, 10.06], [8.817, 10.088, 11.864], [9.619, 8.668, 8.495], [2.504, 10.096, 7.063], [2.319, 4.42, 5.807], [2.261, 8.677, 6.26], [0.765, 8.012, 6.2], [8.433, 7.602, 12.168], [1.303, 0.606, 6.69], [10.314, 9.224, 5.59], [6.868, 7.025, 10.137], [5.412, 8.695, 6.484], [7.575, 3.194, 5.731], [8.155, 4.648, 13.992], [4.208, 8.58, 12.241], [3.239, 2.94, 10.372], [6.937, 7.168, 11.737], [8.508, 1.12, 11.484], [10.193, 4.376, 10.135], [4.936, 7.294, 7.226], [5.634, 4.548, 12.7], [10.494, 4.631, 11.714], [6.409, 2.52, 8.033], [6.594, 1.3, 9.094], [6.242, 6.45, 7.673], [1.292, 2.554, 8.502], [8.523, 5.543, 8.653], [9.508, 8.684, 11.632], [10.264, 0.127, 6.474], [7.952, 1.228, 9.95], [9.171, 4.684, 12.701], [3.003, 7.488, 12.471], [4.226, 4.853, 13.313], [6.678, 5.755, 12.439], [9.132, 2.937, 6.137], [0.816, 5.0, 6.061], [6.099, 10.469, 8.284], [1.935, 7.687, 10.138], [6.217, 2.586, 6.408], [9.75, 4.507, 8.527], [0.838, 6.018, 11.882], [9.269, 3.171, 7.741], [0.504, 5.069, 7.659], [4.152, 6.164, 6.35], [0.719, 6.55, 5.497], [3.971, 9.184, 10.747], [3.755, 4.588, 6.58], [0.855, 2.892, 14.889], [2.544, 9.824, 8.655], [3.454, 4.271, 8.144], [0.486, 8.516, 12.286], [7.463, 6.754, 8.666], [5.557, 3.747, 11.3], [7.46, 1.597, 12.623], [3.888, 0.28, 6.66], [4.923, 3.544, 6.082], [3.127, 8.584, 9.503], [9.679, 10.195, 7.937], [4.861, 5.133, 16.896], [2.764, 2.468, 22.551], [0.038, 2.46, 22.746], [4.168, 7.709, 23.041], [2.796, 0.711, 24.502], [8.048, 0.711, 24.502], [10.309, 1.142, 19.319], [1.717, 0.456, 19.669], [0.032, 5.956, 22.75], [8.042, 4.21, 24.517], [10.193, 5.694, 19.856], [1.257, 6.467, 17.854], [9.381, 0.686, 21.001], [9.58, 1.134, 14.244], [9.415, 4.206, 23.041], [2.792, 4.208, 24.512], [0.358, 0.705, 24.561], [8.979, 7.817, 20.836], [2.756, 5.954, 22.554], [6.506, 8.67, 19.594], [8.006, 5.954, 22.556], [8.132, 6.02, 20.17], [8.015, 2.47, 22.556], [0.039, 9.454, 22.742], [3.941, 0.805, 20.935], [1.147, 9.046, 17.553], [1.506, 2.459, 24.134], [8.045, 7.707, 24.507], [4.004, 7.107, 18.393], [5.604, 7.714, 24.571], [4.364, 3.193, 16.957], [6.455, 2.807, 20.695], [8.524, 6.768, 18.309], [2.861, 4.662, 19.266], [4.168, 4.21, 23.041], [6.757, 2.462, 24.138], [5.285, 9.459, 22.749], [0.924, 2.864, 19.836], [6.193, 5.863, 19.549], [5.788, 2.918, 18.768], [7.957, 4.041, 20.552], [4.546, 3.898, 20.936], [4.046, 7.732, 20.939], [0.354, 7.708, 24.566], [4.308, 5.904, 20.083], [5.608, 0.71, 24.564], [9.42, 7.705, 23.038], [5.601, 4.21, 24.57], [8.05, 9.672, 20.439], [4.174, 0.712, 23.037], [2.793, 7.707, 24.509], [6.752, 5.959, 24.141], [5.289, 2.463, 22.748], [6.992, 1.529, 17.835], [5.282, 5.962, 22.755], [2.816, 9.376, 20.488], [2.763, 9.458, 22.553], [0.8, 4.601, 18.673], [10.439, 7.783, 18.885], [3.636, 9.611, 18.59], [1.505, 9.455, 24.133], [3.053, 0.059, 15.84], [8.015, 9.458, 22.554], [2.923, 2.402, 20.11], [0.351, 4.206, 24.567], [9.425, 0.706, 23.036], [6.755, 9.459, 24.135], [6.029, 7.788, 16.732], [1.261, 8.244, 20.244], [1.501, 5.954, 24.138], [6.974, 0.973, 19.995], [9.881, 2.355, 16.245], [8.627, 3.389, 14.948], [7.938, 5.884, 14.954], [9.413, 9.68, 18.941], [3.289, 1.939, 18.19], [5.717, 0.832, 14.549], [2.222, 0.007, 17.479], [6.242, 2.701, 16.281], [1.081, 3.652, 12.47], [10.175, 4.053, 17.195], [7.026, 5.928, 16.886], [5.895, 10.425, 17.481], [3.78, 0.873, 14.127], [8.895, 2.073, 18.25], [7.268, 1.803, 14.547], [3.709, 2.606, 15.115], [8.099, 1.058, 16.099], [2.753, 6.526, 15.318], [0.459, 1.874, 13.283], [5.395, 8.764, 18.122], [3.015, 6.078, 17.017], [0.685, 1.19, 17.326], [4.06, 9.651, 13.408], [6.681, 3.788, 13.747], [2.434, 4.441, 14.336], [1.922, 0.781, 13.352], [2.465, 4.277, 16.699]]}, "structure_after_r2SCAN": {"cell_angstrom": [10.5, 10.5, 30.0], "elements": "O Si O O Si O O O O O O O Si Si O O Si Si O O Si O O O O O O Si Si O Si Si O Si Si Si O Si O O O Si Si O O O O O Si Si O O Si Si O O O O O O Si O O O O Si O O O O Si O O O O Hf O O Hf O O O O O O O Hf O O O O O O Hf O O O O Hf O O O Hf Hf O O Hf Hf O O O O O O O O Hf O Hf O Hf Hf O Hf O Hf O Hf O Hf Hf O Hf O O Hf O Hf Hf O O Hf O Hf O O O O O Nb O O O Y O Nb O Nb O O O Nb Nb Nb O O O Y O O", "tags": "11101010001001110000010010011111101100010101111100010010000101001011001012222211221111222121212211221211112221111112122212222121211121212221121111111111111111111111111111", "positions_angstrom": [[5.749, 8.046, 12.289], [1.584, 7.48, 11.706], [10.022, 1.892, 11.558], [10.174, 3.996, 5.429], [4.684, 2.499, 11.088], [6.128, 1.006, 5.907], [5.386, 1.414, 10.166], [4.032, 7.667, 8.53], [0.287, 7.834, 7.745], [8.171, 8.088, 8.094], [4.323, 1.911, 12.527], [9.475, 1.37, 5.82], [5.433, 10.312, 6.801], [2.599, 3.22, 9.001], [9.786, 8.486, 10.058], [8.824, 10.121, 11.829], [9.619, 8.668, 8.495], [2.504, 10.096, 7.063], [2.319, 4.42, 5.807], [2.261, 8.677, 6.26], [0.765, 8.012, 6.2], [8.456, 7.644, 12.176], [1.303, 0.606, 6.69], [10.314, 9.224, 5.59], [6.884, 7.038, 10.14], [5.412, 8.695, 6.484], [7.575, 3.194, 5.731], [8.239, 4.676, 13.982], [4.237, 8.591, 12.236], [3.307, 3.016, 10.404], [6.976, 7.178, 11.737], [8.586, 1.165, 11.445], [10.223, 4.398, 10.123], [4.936, 7.294, 7.226], [5.749, 4.544, 12.669], [10.554, 4.656, 11.694], [6.409, 2.52, 8.033], [6.594, 1.3, 9.094], [6.242, 6.45, 7.673], [1.339, 2.509, 8.574], [8.523, 5.543, 8.653], [9.526, 8.719, 11.623], [10.264, 0.127, 6.474], [7.965, 1.269, 9.935], [9.244, 4.662, 12.686], [3.006, 7.536, 12.492], [4.324, 4.872, 13.232], [6.798, 5.747, 12.425], [9.132, 2.937, 6.137], [0.816, 5.0, 6.061], [6.099, 10.469, 8.284], [1.955, 7.705, 10.146], [6.217, 2.586, 6.408], [9.75, 4.507, 8.527], [0.847, 6.067, 11.88], [9.269, 3.171, 7.741], [0.504, 5.069, 7.659], [4.152, 6.164, 6.35], [0.719, 6.55, 5.497], [4.009, 9.184, 10.739], [3.755, 4.588, 6.58], [0.969, 2.949, 14.84], [2.544, 9.824, 8.655], [3.454, 4.271, 8.144], [0.505, 8.571, 12.28], [7.463, 6.754, 8.666], [5.691, 3.75, 11.264], [7.574, 1.693, 12.594], [3.888, 0.28, 6.66], [4.923, 3.544, 6.082], [3.144, 8.595, 9.504], [9.679, 10.195, 7.937], [5.069, 5.19, 16.845], [2.954, 2.552, 22.525], [0.228, 2.543, 22.72], [4.358, 7.793, 23.016], [2.986, 0.794, 24.476], [8.238, 0.795, 24.477], [10.511, 1.244, 19.295], [1.917, 0.536, 19.636], [0.222, 6.04, 22.724], [8.232, 4.294, 24.491], [10.414, 5.78, 19.797], [1.484, 6.552, 17.811], [9.593, 0.775, 20.975], [9.656, 1.196, 14.177], [9.605, 4.29, 23.016], [2.982, 4.292, 24.486], [0.547, 0.788, 24.535], [9.185, 7.901, 20.821], [2.945, 6.037, 22.528], [6.714, 8.759, 19.583], [8.195, 6.038, 22.53], [8.369, 6.108, 20.146], [8.205, 2.554, 22.53], [0.229, 9.538, 22.717], [4.134, 0.88, 20.909], [1.325, 9.128, 17.499], [1.696, 2.542, 24.108], [8.235, 7.791, 24.481], [4.234, 7.16, 18.358], [5.793, 7.798, 24.545], [4.56, 3.255, 16.92], [6.678, 2.905, 20.668], [8.736, 6.867, 18.278], [3.094, 4.739, 19.216], [4.358, 4.294, 23.015], [6.947, 2.546, 24.112], [5.474, 9.542, 22.724], [1.14, 2.955, 19.791], [6.421, 5.93, 19.534], [6.021, 3.029, 18.748], [8.202, 4.133, 20.566], [4.756, 3.983, 20.913], [4.247, 7.813, 20.904], [0.543, 7.791, 24.54], [4.533, 5.984, 20.046], [5.798, 0.794, 24.538], [9.61, 7.789, 23.013], [5.791, 4.294, 24.544], [8.265, 9.755, 20.413], [4.364, 0.796, 23.012], [2.983, 7.791, 24.483], [6.942, 6.043, 24.116], [5.479, 2.547, 22.723], [7.178, 1.591, 17.827], [5.471, 6.046, 22.729], [3.011, 9.452, 20.464], [2.952, 9.541, 22.527], [1.023, 4.685, 18.618], [10.65, 7.874, 18.821], [3.817, 9.651, 18.564], [1.695, 9.538, 24.108], [3.266, 0.135, 15.853], [8.204, 9.541, 22.528], [3.136, 2.485, 20.083], [0.541, 4.29, 24.542], [9.615, 0.79, 23.01], [6.945, 9.543, 24.11], [6.248, 7.882, 16.721], [1.456, 8.329, 20.194], [1.691, 6.038, 24.112], [7.182, 1.063, 19.984], [10.042, 2.436, 16.231], [8.734, 3.445, 14.966], [8.068, 5.937, 14.918], [9.617, 9.773, 18.915], [3.508, 2.004, 18.175], [5.877, 0.856, 14.535], [2.407, 0.086, 17.474], [6.41, 2.72, 16.258], [1.167, 3.69, 12.424], [10.357, 4.136, 17.17], [7.235, 6.014, 16.875], [6.053, 10.51, 17.48], [3.932, 0.922, 14.113], [9.082, 2.164, 18.242], [7.444, 1.818, 14.532], [3.861, 2.671, 15.095], [8.288, 1.096, 16.106], [2.97, 6.585, 15.273], [0.564, 1.912, 13.233], [5.6, 8.839, 18.112], [3.237, 6.149, 16.972], [0.878, 1.281, 17.297], [4.152, 9.696, 13.382], [6.772, 3.81, 13.758], [2.565, 4.484, 14.313], [2.054, 0.856, 13.375], [2.648, 4.349, 16.675]]}, "run_times": ["melt and quench of 2 cells with the learned potential PET-MAD, 64 runs (170 atoms): 3,307 to 7,091 s each on 4 vCPUs (AMD EPYC, Intel Xeon).", "r²SCAN relaxation, 127 runs (170 atoms): 112 to 1,051 s each on 16 vCPUs (AMD EPYC, Intel Xeon).", "HSE06 single point, 4 runs (170 atoms): 429 to 949 s each on 16 vCPUs (AMD EPYC, Intel Xeon)."]}